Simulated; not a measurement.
{"formula": "Sc4PdCu2Al", "space_group": "R-3m", "property": "plasma frequency and Fermi velocity", "method": {"name": "r²SCAN", "program": "The DFT code and BoltzTraP2 26.3.1", "known_error": "In our tests on 28 metals, its plasma frequencies missed the measured ones by 13% in the median and were mostly too high, most of all in the magnets Fe and FeSn, at 1.7 and 2.6 times the measured."}, "notes": ["BoltzTraP2 interpolated the bands from 396 irreducible k-points. The sums over the Fermi surface are at 300 K, without spin–orbit coupling. The plasma frequency is Drude's, unscreened. All electrons are taken to have one mean free path λ, which isn't calculated. Correlations that make electrons heavier are left out."], "values": {"plasma_frequency_eV": 3.93, "rms_fermi_velocity_1e5_m_per_s": 3.83, "resistivity_times_mean_free_path_1e-16_ohm_m2": 13.1, "lowest_plasma_frequency_eV": 3.28, "highest_plasma_frequency_eV": 4.22, "resistivity_times_mean_free_path_along_best_axis_1e-16_ohm_m2": 11.6, "resistivity_times_mean_free_path_along_worst_axis_1e-16_ohm_m2": 17.7}, "structure": {"cell": {"a": 4.648, "c": 22.915}, "sites": [["Sc", "6c", 0, 0, 0.1209], ["Sc", "6c", 0, 0, 0.3726], ["Pd", "3a", 0, 0, 0], ["Cu", "6c", 0, 0, 0.2409], ["Al", "3b", 0, 0, 0.5]], "relaxed_in": "r²SCAN", "starting_structure": "a calculated one from the Alexandria database"}, "ground_state": {"method": "r²SCAN", "program": "dft", "energy_above_hull_meV_per_atom": 15, "magnetic_order": "none"}, "notes_on_the_results": {"notes": ["The plasma frequency is 4.22 eV in the ab plane and 3.28 along c, with a root mean square of 3.93. On their own k-mesh, these sums have 0.72 states per eV and atom at the Fermi level.", "The resistivity times λ is 11.6 × 10⁻¹⁶ Ω m² in the ab plane and 17.7 along c, with a harmonic mean of 13.1."]}, "run_times": {"this_property": ["r²SCAN single point with band energies, 2 runs (8 atoms, 338 k-points): 15 s (bands at 58 k-points) and 20 s (bands at 144 k-points) on 4 vCPUs (AMD EPYC).", "r²SCAN single point with band energies, 3 runs (8 atoms, 338 k-points): from 12 s to 15 s (both of those: bands at 320 k-points) on 16 vCPUs (AMD EPYC), summing to 40 s.", "BoltzTraP2, band interpolation and Boltzmann transport, 3 runs (8 atoms, 5 bands): from 4 s (58 irreducible k-points) to 4 s (396 irreducible k-points) on 4 vCPUs (AMD EPYC), summing to 12 s.", "Together these used 14 vCPU-minutes."]}}